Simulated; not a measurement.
{"formula": "Y5Al2Sn", "space_group": "I4/mcm", "property": "a calculation that gave no result", "of": {"calculation": "magnetocrystalline anisotropy", "settings": {"functional": "r2SCAN", "self-consistent": false}}, "method": {"name": "magnetocrystalline anisotropy, for the crystal as relaxed in r²SCAN", "program": "dft"}, "caution": "The crystal's structure or ground state is in some doubt; see the notes after the results.", "structure": {"cell": {"a": 7.979, "c": 13.802}, "sites": [["Y", "4c", 0, 0, 0], ["Y", "16l", 0.1653, 0.6653, 0.1456], ["Al", "8h", 0.3755, 0.8755, 0], ["Sn", "4a", 0, 0, 0.25]], "relaxed_in": "r²SCAN", "starting_structure": "a calculated one from the Alexandria database"}, "ground_state": {"method": "r²SCAN", "program": "dft", "energy_above_hull_meV_per_atom": 0, "magnetic_order": "ferromagnetic", "kind_of_order_is_decided_in_this_method": false}, "notes_on_the_results": {"notes": ["The anisotropy is not settled, since the spins' response to spin–orbit coupling could not be solved.", "The remaining notes are on the crystal's structure and ground state.", "The magnetic order is undecided, since the lowest states are too close to rank with confidence. DFT often gives a metal weak moments that the real one lacks, so this one's may not be real."]}, "run_times": {"this_calculation": ["r²SCAN single point with force-theorem magnetic anisotropy, stopped by an error (16 atoms, 5×5×5 k-mesh, spin-polarised): 62 s on 16 vCPUs (AMD EPYC)."]}}